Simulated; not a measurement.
{"formula": "Ca2Sb2O7", "space_group": "Imma", "property": "point defect", "of": {"defect": "interstitial O"}, "method": {"name": "r²SCAN supercell at one k-point, searched from several starting structures in PBEsol, corrected for its size, and set against HSE06's band edges", "program": "VASP 6.6.1, with our DFT code for the band edges and the permittivity, and pydefect 0.10.1 for the correction", "known_error": "This sort of defect wasn't checked systematically, but donors' levels deeper than 0.1 eV were 0.4 eV from measured ones on average, and anion vacancies' 0.6 eV; formation energies were 0.5 eV off for Schottky and Frenkel pairs, nearly all in halides, and a like calculation of neutral oxygen vacancies was 0.8 eV off."}, "notes": ["Charges from +2 to −2 were calculated, in a supercell of 88 atoms whose images lie 10.5 Å apart. There, at one mean-value k-point, away from Γ, VASP relaxed 16 defect structures with PBEsol, and then, with r²SCAN, the best at each charge that the defect held. A relaxation stops, often at its first step in the second functional, once it is predicted to gain under 4 meV more in the first or 8 meV in the second, and that gain is counted. One that runs out of steps may have up to 50 meV left. The size correction (after Kumagai and Oba) uses a static permittivity of 12 to 21 by axis.", "Each charge's spin was chosen at a k-point that splits degenerate levels, and in PBEsol unless another came close there, so a higher one may be the true one. Only its likeliest places were calculated, so a lower one may have been missed. Only the nearest neighbours are listed, so longer bonds may be left out.", "The remaining notes are on the crystal's structure and ground state.", "The gap in r²SCAN is typically 20 to 30% too narrow, by our tests."], "caution": "Some of these results are doubtful; see the notes after them.", "values": {"stable_charges": null, "transition_levels": null, "formation_energy_with_fermi_level_at_valence_band_top_eV": null, "formation_energy_with_fermi_level_in_mid_gap_eV": null}, "structure": {"cell": {"a": 7.314, "b": 10.228, "c": 7.479}, "sites": [["Ca", "4a", 0, 0, 0], ["Ca", "4c", 0.25, 0.25, 0.25], ["Sb", "4b", 0, 0, 0.5], ["Sb", "4d", 0.25, 0.25, 0.75], ["O", "4e", 0, 0.25, 0.8472], ["O", "8h", 0, 0.0938, 0.2713], ["O", "16j", 0.2086, 0.1182, 0.5634]], "relaxed_in": "r²SCAN", "starting_structure": "a calculated one from the Materials Project"}, "ground_state": {"method": "r²SCAN", "program": "our DFT code", "energy_above_hull_meV_per_atom": 0, "magnetic_order": "none"}, "notes_on_the_results": {"notes": ["The band edges are HSE06's, by our DFT code, 3.8 eV apart. Aligned by the mean electrostatic potential, HSE06's valence-band top lies 0.84 eV below r²SCAN's, and its conduction-band bottom 0.29 eV above r²SCAN's, whose gap is 2.65 eV with the supercell's settings. These values leave out spin–orbit coupling, which hardly changes the ground state's gap. Unless it is said below, a deep level stays put while those edges move, so its depth changes by that edge's shift.", "The defect's levels aren't settled, since at a charge of +2 a run didn't finish or didn't settle.", "The study goes on without counting those runs of the defect, so none of the numbers below is settled. As the Fermi level rises through the gap, the defect's charge goes from +2 to +1, then 0, then −2. (+2/+1) lies 0.20 eV above the valence-band top and 3.59 eV below the conduction-band bottom. (+1/0) lies 1.20 eV above the valence-band top and 2.58 eV below the conduction-band bottom. (0/−2) lies 3.01 eV above the valence-band top and 0.77 eV below the conduction-band bottom. It takes more than one electron at once (negative U), and there the charge −1 lies 0.76 eV higher with its hole self-trapped (and its self-interaction taken out).", "At a charge of −2, it has 3 Sb at 2.02 to 2.10 Å, 3 O at 2.24 to 2.36 Å and 1 Ca at 2.34 Å, and one O atom has moved 0.7 Å away from it. At a charge of 0, it has 1 O at 1.47 Å, and one O atom has moved 0.7 Å away from it. At a charge of +1, with one unpaired electron and 84% of the atoms' spin on two O, it has 1 O at 1.33 Å, and one O atom has moved 0.7 Å away from it. At a charge of +2, it has 2 O at 1.50 Å.", "Formation energy, not settled: 2.44 eV with the Fermi level in mid-gap (1.04 eV at the valence-band top and 0.89 eV at the conduction-band bottom), under the conditions of growth that favour the defect most, with a chemical potential, counted from the element at 0 K, of −1.10 eV for O, in equilibrium with O₂ gas at 1000 K and 1 bar. Under the conditions that favour it least, it costs 1.43 eV more.", "At a charge of +1 the defect can capture an electron from the conduction-band bottom, which frees 2.58 eV. Its luminescence isn't settled, since its levels aren't, so these numbers are only for information. The atoms then move, by 2.5 amu^½ Å in mass-weighted distance, and give 1.42 eV to phonons, so the emission peaks at 1.17 eV. Of that relaxation, 0.41 eV is the correction for the cell's size, mostly for the ions' polarisation beyond it. The motion and its forces are only those within the cell. By the forces that set off that motion, the phonons' mean energy is 89 meV, and so the Huang–Rhys factor is 16. That makes the band 0.84 eV wide at half its height in the cold, and 0.86 eV at 300 K. The two states' parabolas cross 0.24 eV up, which is the classical barrier to capture without light. Any error in HSE06's gap passes into these energies.", "At a charge of +2 at least one starting structure didn't settle, or rearranged the whole cell, and is left out. That near the valence-band top, and at so high a charge, (+2/+1) may not lie in the gap at all, given the error of the correction for the cell's size.", "The remaining notes are on the crystal's structure and ground state.", "Only estimates put some other structures of this formula higher, so one may still be lower. They rest partly on a stored DFT result in our DFT code's r²SCAN+rVV10, shifted by a fit to the scale of our DFT code's r²SCAN, and partly on structures that a learned potential relaxed, and DFT didn't."]}, "run_times": {"this_property": ["Our DFT code, r²SCAN single point (22 atoms, 45 k-points): 6 s on 4 vCPUs (Intel Xeon 6975P-C).", "Our DFT code, HSE06 single point with band energies (22 atoms, 45 k-points, bands at 2 k-points): 1.9 min on 16 vCPUs (AMD EPYC).", "Our DFT code, r²SCAN single point with band energies (22 atoms, 4×4×4 k-mesh, bands at 4 k-points): 14 s on 4 vCPUs (Intel Xeon 6975P-C).", "Our DFT code, r²SCAN DFPT Γ-point phonons, permittivity and Born charges with their ground state (22 atoms, 45 k-points, further k-points of its own for the field's response): 55 s on 16 vCPUs (AMD EPYC).", "pydefect, finite-size charge corrections, 24 runs: 2 to 3 s each on 4 vCPUs, summing to 59 s.", "Its runs, timed or not, include those on the perfect crystal, and any on an element, but not those behind its hull of competing phases."]}}